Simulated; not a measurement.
{"formula": "Ca2PaNpO8", "space_group": "P2/m", "property": "Bader charges", "method": {"name": "r²SCAN, with Bader's analysis of the density", "program": "our DFT code", "known_error": "In our tests on over 100 crystals, our DFT code's and VASP's mean charges of an element differed by 0.01 e in the median, and by about 0.3 e at most, in perchlorates, where our DFT code's match a calculation with all the electrons."}, "notes": ["Sites are numbered by element in the order of the structure's list, and are given only where an element's atoms differ by 0.05 e or more.", "A Bader charge is not an oxidation state: in a salt it's usually smaller, and in an alloy it also counts how the atoms share the space.", "Our own script averages the atoms' charges, and gives any maximum of the density on a bond between two like atoms of a non-metal or metalloid to those atoms.", "The values leave out spin–orbit coupling.", "The remaining notes are on the crystal's structure and ground state.", "Few compounds of Pa have been made, so a missing competing phase is likelier than usual.", "Where empty 5f levels set the gap, that in r²SCAN can be far narrower than a hybrid functional's, and we haven't tested it against measurement.", "With spin–orbit coupling a gap in r²SCAN is usually too narrow, so it needn't be nearer the real one than the gap without."], "values": {"mean_charges_e": {"Ca": 1.62, "Pa": 2.96, "Np": 2.91, "O": -1.14}, "charges_of_unlike_sites_e": {"O1": -1.25, "O2": -1.02, "O3": -1.14}, "mean_basin_volumes_Å3": {"Ca": 11.1, "Pa": 15.5, "Np": 13.1, "O": 12.9}}, "structure": {"cell": {"a": 3.841, "b": 7.4, "c": 5.445, "beta": 95.89}, "sites": [["Ca", "2i", 0, 0.2506, 0], ["Pa", "1g", 0.5, 0, 0.5], ["Np", "1h", 0.5, 0.5, 0.5], ["O", "2m", 0.0343, 0, 0.266], ["O", "2n", 0.069, 0.5, 0.2801], ["O", "4o", 0.4509, 0.2685, 0.7222]], "relaxed_in": "r²SCAN", "starting_structure": "a calculated one from the Alexandria database"}, "ground_state": {"method": "r²SCAN", "program": "our DFT code", "energy_above_hull_meV_per_atom": 64, "magnetic_order": "none"}, "run_times": {"this_property": ["Our DFT code, r²SCAN single point with Bader charges (12 atoms, 264 k-points): 60 s on 4 vCPUs (Intel Xeon)."]}}